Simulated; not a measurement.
{"formula": "LaPd3Si", "space_group": "P4mm", "property": "relaxed structure and formation energy", "method": {"name": "r²SCAN", "program": "dft", "known_error": "On alloys and other crystals with few anions or none in our tests, it missed measured formation enthalpies by 0.05 eV per atom and volumes by 1.5% on average. Its competing phases and elements may have used one too. Put on one zero, their energies agreed within 0.13 meV per atom in nine of ten, but about one magnetic run in fifty ended in another state."}, "notes": ["A learned potential took the relaxation's first steps, and DFT finished it. No distortion of lower symmetry was looked for, except any that an order of spins or orbitals brings, so the crystal may be unstable against one.", "The hull is built from a list of measured and predicted phases of these elements, in the same method. Most of those were relaxed by a learned potential and then loosely by DFT, which in a few left the potential's cell as it was.", "In our tests the cohesive energies of 22 transition metals missed by 0.4 eV per atom on average, and a compound carries its elements' errors in proportion.", "The states at the Fermi level are averaged over about 0.1 eV.", "A label such as Pd1 counts that element's sites, in the structure's order.", "The formation energy is relative to double hcp La, fcc Pd (ferromagnetic in r²SCAN, unlike the real metal; the moments lower that metal by about 10 meV per Pd atom) and diamond Si.", "Our list of phases has no other structure of this formula, so none was compared."], "structure": {"cell": {"a": 4.207, "c": 5.318}, "sites": [["La", "1a", 0, 0, 0], ["Pd", "1b", 0.5, 0.5, 0.1469], ["Pd", "2c", 0.5, 0, 0.4909], ["Si", "1b", 0.5, 0.5, 0.7044]], "relaxed_in": "r²SCAN", "before_relaxation": {"source": "a calculated one, made by putting other elements into a structure from the Materials Project or the Crystallography Open Database and relaxing it with the learned potential PET-OMat", "space_group": "P4mm", "cell": {"a": 4.273, "c": 5.252}, "sites": [["La", "1a", 0, 0, 0], ["Pd", "1b", 0.5, 0.5, 0.1483], ["Pd", "2c", 0.5, 0, 0.4928], ["Si", "1b", 0.5, 0.5, 0.7022]]}}, "values": {"formation_energy_eV_per_atom": -0.915, "energy_above_hull_meV_per_atom": 0, "cohesive_energy_eV_per_atom": 5.09, "band_gap_eV": 0.0, "states_at_fermi_level_per_eV_per_atom": 0.55, "unenhanced_sommerfeld_coefficient_mJ_per_K2_per_mol_of_atoms": 1.29, "density_g_per_cm3": 8.58, "volume_Å3_per_atom": 18.82, "magnetic_order": "none", "dimensions_of_bonding": 3, "is_polar": true, "nearest_neighbours_Å": {"Pd–Si": 2.35, "La–Pd": 3.08}, "neighbours": {"La": "12 Pd (4 at 3.08, 4 at 3.35 and 4 at 3.43 Å) and 4 Si at 3.36 Å", "Pd1": "1 Si at 2.35 Å, 4 Pd at 2.79 Å and 4 La at 3.08 Å [1 more Si at 2.96 Å]", "Pd2": "2 Si at 2.39 Å (123° apart), 6 Pd (2 at 2.79 and 4 at 2.97 Å) and 4 La (2 at 3.35 and 2 at 3.43 Å)", "Si": "5 Pd (1 at 2.35 and 4 at 2.39 Å) and 4 La at 3.36 Å [1 more Pd at 2.96 Å]"}, "lowest_mixture_of_other_formulas": [{"formula": "La2Pd6Si", "space_group": "R-3m", "share_of_atoms": 0.541, "formation_energy_eV_per_atom": -0.899, "structure_is_by_analogy": true}, {"formula": "La7Pd17Si12", "space_group": "C2/m", "share_of_atoms": 0.355, "formation_energy_eV_per_atom": -0.936, "structure_is_by_analogy": true}, {"formula": "La3Pd20Si6", "space_group": "Fm-3m", "share_of_atoms": 0.104, "formation_energy_eV_per_atom": -0.812, "structure_is_from": "the Materials Project"}], "energy_above_that_mixture_meV_per_atom": -12}, "notes_on_the_results": {"notes": ["The relaxed crystal is itself among the listed phases, one built by analogy with a form of LaPt₃Si.", "No lower state came from starting with parallel or opposed spins."]}, "run_times": {"relaxation_and_ground_state": ["The learned potential PET-MAD, first guess at the structure, which DFT may not use (5 atoms): 12 s on 4 vCPUs (Intel Xeon).", "r²SCAN single point, 13 runs: from 6 s (5 atoms, 392 k-points, light settings) to 29 s (10 atoms, 180 k-points, spin-polarised, light settings) on 4 vCPUs (AMD EPYC), summing to 2.9 min.", "r²SCAN relaxation, 2 runs (5 atoms, 5 steps): 12 s (392 k-points) and 21 s (972 k-points) on 4 vCPUs (AMD EPYC).", "r²SCAN single point with band energies (5 atoms, 490 k-points, bands at 228 k-points): 14 s on 4 vCPUs (AMD EPYC).", "Together these used 16 vCPU-minutes."]}}